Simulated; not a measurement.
{"formula": "PbO2", "space_group": "I4_1/amd", "property": "spin–orbit splittings at the band edges", "method": {"name": "r²SCAN with spin–orbit coupling", "program": "dft", "known_error": "In our tests on 11 semiconductors with no atom heavier than tellurium, r²SCAN's split-off energies were typically 5% under the measured ones (in Carrier and Wei, arXiv:cond-mat/0403409), while its gaps are usually too narrow, and its spin splittings have had only one test against measurement (Sakano et al., arXiv:1205.3005)."}, "notes": ["The bands, and so the gap, were made self-consistent with spin–orbit coupling, with no atom moved.", "The crystal has an inversion, which with time reversal keeps every level twofold, so no band's spins are split.", "Coordinates of k are in the reciprocal axes of the conventional cell."], "caution": "The crystal's structure or ground state is in some doubt; see the notes after the results.", "structure": {"origin_choice": 2, "cell": {"a": 4.229, "c": 10.743}, "sites": [["Pb", "4a", 0, 0.75, 0.125], ["O", "8e", 0, 0.25, 0.0771]], "relaxed_in": "r²SCAN", "starting_structure": "a calculated one from the Open Quantum Materials Database"}, "values": {"r²SCAN_gap_without_the_coupling_eV": 0.17, "r²SCAN_gap_with_the_coupling_eV": 0.18, "valence_top_at": "near k = (0.37, 0.01, 0.98)", "conduction_bottom_at": "Γ", "valence_spin_splitting_meV": 0, "valence_spin_splitting_coefficient_α_eV_Å": 0, "conduction_spin_splitting_meV": 0, "conduction_spin_splitting_coefficient_α_eV_Å": 0}, "measured": ["Measured on PbO2 (β, P42/mnm): optical gap 1.7 eV."], "ground_state": {"method": "r²SCAN", "program": "dft", "energy_above_hull_meV_per_atom": 76, "magnetic_order": "none"}, "notes_on_the_results": {"notes": ["Without the coupling, neither edge is a threefold level that lies clear of the other bands, so no split-off energy is given.", "The remaining notes are on the crystal's structure and ground state.", "The crystal lies 76 meV per atom above another structure of this formula, a measured one (COD 9014175) in space group P4_2/mnm.", "In r²SCAN, a gap as narrow as this crystal's is often half the real one, or less."]}, "run_times": {"this_property": ["r²SCAN+SOC single point with band energies (6 atoms, 147 k-points, with a search for the band edges over many further k-points): 9 s on 16 vCPUs (AMD EPYC)."]}}